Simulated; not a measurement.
{"formula": "NaMnAlF6", "space_group": "P-31c", "property": "Bader charges", "method": {"name": "r²SCAN+U (U = 1.7 eV on Mn), with Bader's analysis of the density", "program": "our DFT code", "known_error": "In our tests on over 100 crystals, our DFT code's and VASP's mean charges of an element differed by 0.01 e in the median, and by about 0.3 e at most, in perchlorates, where our DFT code's match a calculation with all the electrons."}, "notes": ["A Bader charge is not an oxidation state: in a salt it's usually smaller, and in an alloy it also counts how the atoms share the space.", "Our own script averages the atoms' charges, and gives any maximum of the density on a bond between two like atoms of a non-metal or metalloid to those atoms.", "The remaining notes are on the crystal's structure and ground state.", "In our tests on five chlorides and bromides, the gap in r²SCAN with a U was up to 1.5 eV too narrow. We have tested no fluoride, whose gap may be several eV too narrow.", "r²SCAN+U can choose the wrong magnetic order, or give one to a crystal that really has none."], "caution": "The crystal's structure or ground state is in some doubt; see the notes after the results.", "structure": {"cell": {"a": 5.234, "c": 8.795}, "sites": [["Na", "2c", "1/3", "2/3", 0.25], ["Mn", "2b", 0, 0, 0], ["Al", "2d", "2/3", "1/3", 0.25], ["F", "12i", 0.0589, 0.3723, 0.6321]], "relaxed_in": "r²SCAN+U (U = 1.7 eV on Mn)", "starting_structure": "a calculated one from the Alexandria database"}, "values": {"mean_charges_e": {"Na": 0.9, "Mn": 1.69, "Al": 2.64, "F": -0.87}, "mean_basin_volumes_Å3": {"Na": 7.5, "Mn": 10.4, "Al": 3.0, "F": 13.9}}, "ground_state": {"method": "r²SCAN+U", "program": "our DFT code", "energy_above_hull_meV_per_atom": 18, "magnetic_order": "antiferromagnetic", "kind_of_order_is_decided_in_this_method": false}, "notes_on_the_results": {"notes": ["The remaining notes are on the crystal's structure and ground state.", "The magnetic order is undecided, since the lowest states are too close to rank with confidence.", "The gap depends on the order: in r²SCAN+U and on the same k-points, another state, with a net moment of 5.0 μB per formula unit, has a gap that is 0.42 eV narrower."]}, "run_times": {"this_property": ["Our DFT code, r²SCAN+U single point with Bader charges (18 atoms, 245 k-points, spin-polarised): 22 s on 16 vCPUs (Intel Xeon)."]}}